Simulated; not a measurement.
{"formula": "SrBeAs2", "space_group": "Fmm2", "property": "plasma frequency and Fermi velocity", "method": {"name": "r²SCAN", "program": "The DFT code and BoltzTraP2 26.3.1", "known_error": "In our tests on 28 metals, its plasma frequencies missed the measured ones by 13% in the median and were mostly too high, most of all in the magnets Fe and FeSn, at 1.7 and 2.6 times the measured."}, "caution": "Some of these results are doubtful; see the notes after them.", "values": {"plasma_frequency_eV": null, "rms_fermi_velocity_1e5_m_per_s": null, "resistivity_times_mean_free_path_1e-16_ohm_m2": null}, "structure": {"cell": {"a": 5.602, "b": 21.793, "c": 5.518}, "sites": [["Sr", "8c", 0, 0.1139, 0], ["Be", "8b", 0.25, 0.25, 0.2497], ["As", "8c", 0, 0.19, 0.4997], ["As", "8d", 0.2203, 0, 0.2719]], "relaxed_in": "r²SCAN", "starting_structure": "a calculated one from the Alexandria database"}, "ground_state": {"method": "r²SCAN", "program": "dft", "energy_above_hull_meV_per_atom": 5, "magnetic_order": "none"}, "notes_on_the_results": {"notes": ["The sums over the Fermi surface are at 300 K, without spin–orbit coupling. The plasma frequency is Drude's, unscreened. All electrons are taken to have one mean free path λ, which isn't calculated. Correlations that make electrons heavier are left out. The figures below failed a check, so they are only a guide, and aren't given as values.", "The plasma frequency is 0.60 eV along c, 0.12 along a and 0.06 along b, with a root mean square of 0.36. The root-mean-square velocity is 6.81 × 10⁵ m/s. On their own k-mesh, these sums have 0.002 states per eV and atom at the Fermi level.", "The resistivity times λ is 1200 × 10⁻¹⁶ Ω m² along c, 14000 along a and 51000 along b, with a harmonic mean of 3200. A product of over 999 isn't given as a value, since it is only rough, and the k-mesh's noise can make it far too low.", "With under 0.02 states per eV and atom at the Fermi level the sums are unsure, since the k-meshes may miss or misjudge such small pockets of carriers. The valence and conduction bands overlap by next to nothing, if at all, so the number of carriers depends strongly on the temperature.", "These figures aren't settled: between the two densest k-meshes that were used, the lowest, the middle and the highest plasma frequency differ by 0.04, 0.05 and 0.25 eV, and their root mean square by 41%.", "A plasma frequency under 0.2 eV may be mostly the k-mesh's noise.", "These figures fail our check of the slopes at some points, where the interpolated ones are about 37% too shallow.", "The remaining notes are on the crystal's structure and ground state.", "The ground state's bands, in r²SCAN, touch or overlap only slightly, and that functional can close a real gap."]}, "run_times": {"this_property": ["r²SCAN single point with band energies (8 atoms, 128 k-points, bands at 110 k-points): 49 s on 4 vCPUs (Intel Xeon).", "r²SCAN single point with band energies, 14 runs (8 atoms, 128 k-points): from 7 s (bands at 212 k-points) to 79 s (bands at 1,407 k-points) on 16 vCPUs, summing to 8.8 min.", "BoltzTraP2, band interpolation and Boltzmann transport, 4 runs (8 atoms, 2 bands): from 4 s (110 irreducible k-points) to 15 s (1,407 irreducible k-points) on 4 vCPUs (AMD EPYC), summing to 29 s.", "BoltzTraP2, band interpolation and Boltzmann transport, 2 runs (8 atoms, 2 bands): 43 s (3,916 irreducible k-points) and 8.1 min (11,552 irreducible k-points) on 32 vCPUs.", "Together these used 7.1 vCPU-hours."]}}